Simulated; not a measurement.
{"formula": "La5ScZn4", "space_group": "P4/mmm", "property": "barrier to an atom's migration", "of": {"atom": "Sc", "mechanism": "vacancy", "path": "the easiest"}, "method": {"name": "r²SCAN in a supercell, on paths from nudged elastic bands in the learned potential PET-OMat", "program": "The DFT code, with UPET 0.3.1 and ASE 3.30 for the paths", "known_error": "For vacancies in eight pure metals in our tests, plain r²SCAN missed measured barriers by 0.12 eV on average."}, "notes": ["The barrier is the least energy, above the lowest form of one isolated vacancy, at which the hops that were found join into an endless path. The energy to make the vacancy, its binding to other defects, and zero-point motion are left out.", "The supercell has 90 atoms and repeats every 11.3 Å, with the crystal's lattice held. The vacancy is neutral, since the crystal is a metal.", "The potential's own figures and the size corrections come from structures that the learned potential PET-OMat relaxed and DFT didn't. The potential was trained on PBE.", "Only hops between Sc's own sites were tried, though in an alloy a path through another element's may be lower.", "Each energy has its own size correction, for the strain between the defect and its periodic copies, which the potential finds in a cell of 180 atoms.", "For such a defect a potential can be much farther from DFT than for a simple ion in a salt. PET-OMat takes no spins as input, and learned mostly from parallel ones.", "The search follows a limited number of forms and hops, and can miss a lower path.", "Fixed settings of the search for hops, unless a run says otherwise: BFGS relaxes the defect's forms to 0.015 eV/Å or for 150 steps, whichever comes first. Each hop is first relaxed halfway along, in up to 5 of the roomiest ways past the atoms in between. Only hops that may bear on a barrier, and a few more, get a band, by one of those ways. Another way gets one only if its middle lies below that band's top, so a lower way can be missed. A band starts with 5 to 9 images between its ends, and has springs of 1 eV/Å² and the improved tangent. FIRE moves it to 0.3 eV/Å or for 25 steps, and then, with its top image climbing and looser limits for the others, to 0.04 eV/Å or for 80 steps. A band that passes a resting place is split there. A top image that hasn't settled is then moved on its own, by BFGS. A hop is given up if its ends relax to other places, if over 0.12 eV/Å is left on its top image, or if an atom jumps over 2.2 Å between images. In a larger cell BFGS relaxes each form and saddle to 0.01 eV/Å or for 110 steps, with a saddle kept from moving along its unstable mode, or along its band if none is found. It counts as lost there if its fastest atom's distance to one of its 4 nearest neighbours changes by over 0.3 Å. Any band still running 120 minutes into the search is stopped, and so is any relaxation at 180 minutes.", "Fixed settings of the denser bands in PET-OMat: up to 12 hops that still have no saddle, and may decide the easiest path or the barrier that was asked for, get such bands from two starts, and keep the lower. Those have 7 to 35 images between their ends, whatever number the run has set, and springs of 5 eV/Å². FIRE moves them whole for up to 250 steps, and only then do their top images climb, by BFGS. They are given up 220 minutes into the search, and in this potential the search's other two limits on time are 180 minutes longer than usual.", "Fixed settings of DFT's correction of a hop: it takes up to 10 quasi-Newton steps, which start from the potential's force constants and move no atom over 0.2 Å. They end once the next is predicted to change the energy by under 0.02 eV, or 0.06 after the last that is allowed, and that change is added. A saddle whose first forces reach 0.15 eV/Å (rms) is also tested by a step off it, if any step is left.", "The remaining notes are on the crystal's structure and ground state.", "r²SCAN can give a metal moments that are too large, or that the real one lacks, and can choose the wrong order."], "caution": "The crystal's structure or ground state is in some doubt; see the notes after the results.", "structure": {"cell": {"a": 3.764, "c": 19.372}, "sites": [["La", "1a", 0, 0, 0], ["La", "2g", 0, 0, 0.1932], ["La", "2g", 0, 0, 0.3828], ["Sc", "1d", 0.5, 0.5, 0.5], ["Zn", "2h", 0.5, 0.5, 0.0961], ["Zn", "2h", 0.5, 0.5, 0.292]], "relaxed_in": "r²SCAN", "starting_structure": "a calculated one from the Alexandria database"}, "values": {"barrier_eV": 0.99, "path_crosses_the_crystal": "in the ab plane", "hops_calculated_in_DFT": [{"between": "two Sc sites", "length_Å": 3.76, "direction": "along a", "saddle_above_the_lowest_form_eV": 0.99}], "neighbours_of_the_moving_atom": {"at_the_limiting_saddle": "4 La at 3.21 Å and 4 Sc at 4.28 to 4.32 Å", "nearest_other_atom_there": "La at 4.53 Å", "nearest_La_there_had_they_not_moved": "2.95 Å", "nearest_La_when_it_is_on_its_lattice_site": "8 at 3.50 Å"}, "size_correction_in_the_barrier_eV": -0.12, "by_the_learned_potential_alone": {"barrier_eV": 1.06, "energies_along_the_limiting_hop_without_size_correction_eV": [0.0, 0.17, 0.61, 1.03, 1.18, 1.02, 0.6, 0.18, 0.0], "limiting_hop_bows_by_Å": 0.0}}, "ground_state": {"method": "r²SCAN", "program": "dft", "energy_above_hull_meV_per_atom": 50, "magnetic_order": "ferromagnetic", "kind_of_order_is_decided_in_this_method": false}, "notes_on_the_results": {"notes": ["The supercell's net moment is 1.1 μB with the vacancy at rest, and 4.3 at the saddle, where the moving Sc has 0.2. Each was started from one pattern of spins, and other states of the spins or orbitals, which weren't searched, could shift the barrier.", "On the potential's vacancy and saddle, r²SCAN found forces of 0.04 eV/Å (rms). Relaxing them in r²SCAN moved atoms by up to 0.11 Å. That took 1 step for the vacancy and 1 step for the saddle.", "Of 2 candidate hops, the potential has a finished band for 1. Those with no finished band include one of 5.32 Å along ⟨110⟩, whose roughly relaxed middle lies at 2.35 eV.", "No barrier is given for all three directions, since Sc's sites don't join up in all three directions by hops of up to 6.3 Å, the longest that the search follows.", "In the supercell the potential has 1.18 eV for the saddle that limits its own easiest path, and on the same structures, with no atom moved, a second potential, MACE-MPA-0, has 1.31 eV.", "The remaining notes are on the crystal's structure and ground state.", "The magnetic order is undecided, since the lowest states are too close to rank with confidence."]}, "run_times": {"this_property": ["The learned potential PET-OMat, relaxations and nudged elastic bands for a vacancy's hops, then single points of the smaller cell in MACE-MPA-0 (89 atoms, at least 1 path, minima and saddles relaxed again with 179 atoms): 71 s on 16 vCPUs (Intel Xeon).", "The learned potential PET-OMat, finite-difference Hessian to precondition DFT's steps, 2 runs (89 atoms): 59 to 70 s each on 4 vCPUs (AMD EPYC).", "r²SCAN single point, 4 runs (89 atoms, 36 k-points, spin-polarised): 6.2 to 22 min each on 16 vCPUs, summing to 55 min.", "Together these used 15 vCPU-hours."]}}